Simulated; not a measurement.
{"formula": "CdO", "space_group": "P6_3/mmc", "property": "refractive index and optical absorption", "method": {"name": "r²SCAN by independent particles, moved to HSE06's gap, without excitons, local fields, phonons or spin–orbit coupling", "program": "dft", "known_error": "In our tests on 54 crystals with direct gaps over 1.2 eV, it missed the refractive index measured below the gap by 3% on average, while Abbe numbers were about a quarter too high, and absorption near the edge was often only half the measured."}, "notes": ["The onsets share the error of HSE06's gap. In our tests on 31 oxides and halides of Zn, Cd, Ga, In, Ge, Sn or Sb, HSE06's gap was nearly always narrower than the measured one, by 0.55 eV on average.", "The remaining notes are on the crystal's structure and ground state.", "The gap of an oxide of Zn, Cd, In or tetravalent Sn in r²SCAN is often half the real one."], "caution": "Some of these results are doubtful; see the notes after them.", "structure": {"cell": {"a": 3.866, "c": 4.733}, "sites": [["Cd", "2c", "1/3", "2/3", 0.25], ["O", "2d", "1/3", "2/3", 0.75]], "relaxed_in": "r²SCAN", "starting_structure": "a calculated one from the Open Quantum Materials Database"}, "values": {"refractive_index_at_long_wavelengths": 2.22, "electronic_permittivity": 4.95, "refractive_index_at_589_nm": 2.27, "refractive_index_at_589_nm_by_polarisation": {"across c": 2.19, "along c": 2.45}, "birefringence_at_long_wavelengths": 0.032, "birefringence_at_589_nm": 0.263, "abbe_number": null, "onset_of_direct_absorption_at_1_per_μm_eV": 1.39, "onset_above_band_gap_eV": 0.3, "onset_of_direct_absorption_at_10_per_μm_eV": 2.49, "direct_absorption_at_589_nm_per_μm": 7.5, "efficiency_of_an_ideal_solar_cell_0.5_μm_thick_by_direct_absorption_percent": 24.0}, "measured": ["Measured on CdO (Fm-3m): electronic permittivity 5.4.", "Measured on CdO (NaCl type, Fm-3m): refractive index 2.49 (average over various wavelengths).", "Measured on CdO (phase not stated): refractive index 2.49 (lithium light).", "Measured on CdO (phase not stated): refractive index 2.49 (298 K, lithium line).", "Measured on CdO (rock salt): refractive index 2.49.", "Measured on CdO (Fm-3m): refractive index 2.49 (at 670.8 nm, 298 K).", "Measured on CdO (Fm-3m): refractive index 2.49 (at 671 nm, lithium light).", "Measured on CdO (monteponite (halite type), Fm-3m): refractive index 2.49 (at 589 nm)."], "ground_state": {"method": "r²SCAN", "program": "dft", "energy_above_hull_meV_per_atom": 48, "magnetic_order": "none"}, "notes_on_the_results": {"notes": ["Every transition is moved up by 0.93 eV, which makes the least direct gap 1.39 eV, as in HSE06. The band gap in HSE06 is 1.09 eV, and without phonons nothing is absorbed between the two.", "The transition across r²SCAN's least direct gap, at Γ, is allowed: its Kane energy 2|p|²/m is 3.33 eV, as a mean over polarisations (5.0 across c and 0.00 along c). That is summed over the 2 transitions within about 0.03 eV of the lowest.", "Some polarisation reaches 1 per μm at 1.39 eV, and at 1.86 eV all of them do, a spread of 0.47 eV. By axis, it is first reached at 1.39 eV across c and 1.86 eV along c.", "Up to 8 eV, the mean ε₂, smoothed, has a peak of 3.2 at 6.9 eV.", "Light of 589 nm lies above the direct gap, so the index there is the real part of a complex one, which we haven't tested and which can change fast with the wavelength. The mean index doesn't rise from 656 nm to 486, where it is 2.31 and 2.25, so it has no Abbe number.", "Sunlight (AM1.5G) offers 44.3 mA/cm² above the band gap of 1.09 eV, of which a film 500 nm thick on a mirror, with no reflection at its front, absorbs 32.9 by direct transitions. With only the radiative loss of a perfect absorber with that gap, a film's efficiency would be 24.0%. That is as uncertain as the absorption near the edge.", "The shift exceeds the gap that it corrects, so the strength of the absorption near the edge is uncertain.", "The remaining notes are on the crystal's structure and ground state.", "The crystal lies 48 meV per atom above another structure of this formula, a measured one (COD 9006671) in space group Fm-3m."]}, "run_times": {"this_property": ["HSE06 single point with band energies (4 atoms, 294 k-points, bands at 2 k-points): 6 s on 16 vCPUs (AMD EPYC).", "r²SCAN single point with independent-particle optics, 2 runs (4 atoms, 648 k-points): 3 s (1 k-point for the optics, 6 empty bands) and 68 s (14 empty bands) on 4 vCPUs (AMD EPYC).", "Together these used 6.3 vCPU-minutes."]}}